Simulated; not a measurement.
{"formula": "MnFeRu2", "space_group": "P4/mmm", "property": "plasma frequency and Fermi velocity", "method": {"name": "r²SCAN", "program": "The DFT code and BoltzTraP2 26.3.1", "known_error": "In our tests on 28 metals, its plasma frequencies missed the measured ones by 13% in the median and were mostly too high, most of all in the magnets Fe and FeSn, at 1.7 and 2.6 times the measured."}, "notes": ["BoltzTraP2 interpolated the bands from 1193 irreducible k-points. The sums over the Fermi surface are at 300 K, without spin–orbit coupling, averaged over magnetic domains. The plasma frequency is Drude's, unscreened. All electrons are taken to have one mean free path λ, which isn't calculated. Correlations that make electrons heavier are left out.", "These are the figures of the magnetic order that is given, and can change much with that order.", "The remaining notes are on the crystal's structure and ground state.", "r²SCAN puts the magnetic metals Cr, Fe and Co too low in energy beside many of their compounds, so one that has been made can seem unstable, most of all where that element is among its competing phases.", "r²SCAN can give a metal moments that are too large, or that the real one lacks, and can choose the wrong order."], "caution": "The crystal's structure or ground state is in some doubt; see the notes after the results.", "values": {"plasma_frequency_eV": 3.68, "rms_fermi_velocity_1e5_m_per_s": 3.13, "resistivity_times_mean_free_path_1e-16_ohm_m2": 12.6, "lowest_plasma_frequency_eV": 3.5, "highest_plasma_frequency_eV": 4.0, "resistivity_times_mean_free_path_along_best_axis_1e-16_ohm_m2": 10.8, "resistivity_times_mean_free_path_along_worst_axis_1e-16_ohm_m2": 13.7}, "structure": {"cell": {"a": 4.197, "c": 3.003}, "sites": [["Mn", "1a", 0, 0, 0], ["Fe", "1c", 0.5, 0.5, 0], ["Ru", "2e", 0, 0.5, 0.5]], "relaxed_in": "r²SCAN", "starting_structure": "a calculated one from the Alexandria database"}, "ground_state": {"method": "r²SCAN", "program": "dft", "energy_above_hull_meV_per_atom": 39, "magnetic_order": "antiferromagnetic"}, "notes_on_the_results": {"notes": ["The plasma frequency is 3.50 eV in the ab plane and 4.00 along c, with a root mean square of 3.68. On their own k-mesh, these sums have 0.70 states per eV and atom at the Fermi level.", "The resistivity times λ is 13.7 × 10⁻¹⁶ Ω m² in the ab plane and 10.8 along c, with a harmonic mean of 12.6.", "The remaining notes are on the crystal's structure and ground state.", "The crystal's relaxation moved far from the starting structure."]}, "run_times": {"this_property": ["r²SCAN single point with band energies, 11 runs (16 atoms, 1,024 k-points, spin-polarised): from 67 s (bands at 224 k-points) to 1.9 min (bands at 320 k-points) on 16 vCPUs (AMD EPYC), summing to 16 min.", "BoltzTraP2, band interpolation and Boltzmann transport, 4 runs (16 atoms, 28 bands): from 5 s (80 irreducible k-points) to 12 s (1,193 irreducible k-points) on 4 vCPUs (Intel Xeon), summing to 28 s.", "Together these used 4.4 vCPU-hours."]}}